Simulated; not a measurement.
{"formula": "LaAu2Ge2", "space_group": "I4/mmm", "property": "sound speeds, the Debye temperature, and rough estimates of the thermal conductivity", "method": {"name": "Christoffel's equation for sound, starting from the crystal as relaxed in PBE+D3", "program": "dft", "run_in": "PBE+D3", "by_quantity": ["Debye temperature, longitudinal speed of sound, transverse speed of sound: PBE+D3, from the elastic constants"], "in_general": "The elastic constants, from strained cells in the ground state's own method, give the speeds and the Debye temperature. Cahill's model gives the conductivity of a glass, and Slack's formula a rough one for the crystal, with no scattering calculated and the anharmonicity guessed from Poisson's ratio. In our test on 51 measured crystals, with r²SCAN's elastic constants, Slack's was typically off by a factor of 2.6, either way. The ground state's own program gives the stresses. Our own scripts fit the elastic constants to them, and apply the published formulas."}, "values": {"longitudinal_sound_speed_of_a_polycrystal_in_km/s": 3.72, "shear_sound_speed_of_a_polycrystal_in_km/s": 1.88, "Debye_mean_of_the_sound_speeds_in_km/s": 2.1, "highest_sound_speed_in_any_direction_in_km/s": 3.93, "lowest_sound_speed_in_any_direction_in_km/s": 1.56, "acoustic_impedance_of_a_polycrystal_in_MRayl": 40.7, "Debye_temperature_from_the_elastic_constants_in_K": 228, "least_lattice_thermal_conductivity_at_300_K_by_Cahill's_model_in_W/(m_K)": 0.53, "lattice_thermal_conductivity_at_300_K_by_Slack's_formula_in_W/(m_K)": null}, "structure": {"cell": {"a": 4.427, "c": 10.504}, "sites": [["La", "2a", 0, 0, 0], ["Au", "4d", 0, 0.5, 0.25], ["Ge", "4e", 0, 0, 0.3833]], "relaxed_in": "PBE+D3", "starting_structure": "a calculated one from the Alexandria database"}, "notes_on_the_results": {"notes": ["Sound, from the elastic constants by the DFT code's PBE+D3: in a polycrystal 3.72 km/s lengthwise and 1.88 in shear, from a bulk modulus of 99.7 GPa, a shear modulus of 38.9 GPa and a density of 10.94 g/cm³. Its acoustic impedance is 40.7 MRayl.", "The three waves' speeds in km/s are 3.72, 2.13 and 1.59 along a; 3.73, 2.13 and 2.13 along c. Over all directions they range from 1.56 to 3.93.", "Debye temperature: 228 K, from a mean speed of 2.10 km/s, which is over the single crystal's directions and weights the slowest waves most.", "Cahill's model gives 0.53 W/(m K) at 300 K for the conductivity that its lattice would have as a glass, which is roughly the least that it could have.", "In PBE+D3 it is a metal, whose electrons carry and scatter heat, so Slack's estimate is left out."]}, "run_times": {"this_calculation": ["PBE+D3 relaxation in a fixed cell for the elastic constants, 4 runs (5 atoms, 15×15×15 k-mesh): from 19 s (3 steps) to 67 s (6 steps) on 16 vCPUs (AMD EPYC), summing to 2.8 min."]}}